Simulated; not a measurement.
{"formula": "Ga2O3", "space_group": "C2/m", "property": "the elastic constants, and the bulk, shear and Young's moduli", "method": {"name": "small strains, starting from the crystal as relaxed in PBEsol", "program": "our DFT code", "run_in": "PBEsol", "as_run": ["Our DFT code strained the relaxed crystal, in PBEsol."], "in_general": "The cell is strained slightly along each independent direction, its atoms are relaxed, and the elastic constants are read from the stresses, in the ground state's own method and magnetic order. The moduli are Hill's means for a dense polycrystal at 0 K. They say how a perfect crystal gives at first, and nothing of when it yields or breaks. Our DFT code, VASP or ABINIT gives the forces and stresses, and our own scripts fit the constants to them. Outside our DFT code they also relax the atoms, and they correct VASP's stress for its cutoff."}, "notes": ["Our DFT code strained the relaxed crystal, in PBEsol."], "structure": {"cell": {"a": 12.278, "b": 3.047, "c": 5.811, "beta": 103.72}, "sites": [["Ga", "4i", 0.0905, 0, 0.2953], ["Ga", "4i", 0.3412, 0, 0.1855], ["O", "4i", 0.1653, 0, 0.6095], ["O", "4i", 0.1732, 0, 0.0628], ["O", "4i", 0.4963, 0, 0.7559]], "relaxed_in": "PBEsol", "starting_structure": "a measured one from the Crystallography Open Database"}, "values": {"bulk_modulus_in_GPa": 169, "shear_modulus_in_GPa": 73, "Young's_modulus_in_GPa": 191}, "notes_on_the_results": {"notes": ["Elastic constants in GPa (atoms relaxed under strains of about 1%, x along a and y in the plane of a and b): C₁₁ = 222, C₁₂ = 117, C₁₃ = 130, C₂₂ = 331, C₂₃ = 80.2, C₃₃ = 328, C₄₄ = 51.4, C₅₅ = 65.9, C₆₆ = 91.5, C₁₅ = −17.8, C₂₅ = 11.3, C₃₅ = 7.5, C₄₆ = 18.3.", "A polycrystal, by Hill's mean: bulk modulus 169 GPa, shear modulus 72.6 GPa, Young's modulus 191 GPa, Poisson's ratio 0.31."]}, "run_times": {"this_calculation": ["Our DFT code, PBEsol relaxation in a fixed cell for the elastic constants, 5 runs (10 atoms, 200 k-points): from 17 s (5 steps) to 34 s (3 steps) on 4 vCPUs, summing to 1.9 min.", "Our DFT code, PBEsol relaxation in a fixed cell for the elastic constants, 4 runs (10 atoms, 200 k-points): from 16 s to 28 s (both of those: 5 steps) on 16 vCPUs, summing to 84 s.", "Together these used 30 vCPU-minutes."]}}